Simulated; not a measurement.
{"material": "amorphous Hf₂Si₂O₅N₂", "defect": "interstitial Li", "method": "These results are calculated by density functional theory, in the hybrid HSE06 unless a key names another functional. The film is modelled by 6 periodic cells, with no surface, which were chosen from 12 for a low energy, a wide gap and few dangling bonds. First the learned potential PET-MAD-S 1.6 quenched them from the melt at about 70 K/ps, with springs to keep hot anions from pairing. r²SCAN then aged each by keeping whichever of over 100 local disturbances lowered it, and r²SCAN+rVV10 relaxed it to zero stress. Plain r²SCAN then relaxed its atoms once more. Each site is a random hollow of a cell. The film only relaxes about the defect, and isn't melted or annealed with it, so an impurity that was there during growth may be bonded otherwise. The search can move the defect by a bond or more, and to another place at each charge. Our plane-wave PAW DFT code relaxed each charge at fixed volume and spin, first in r²SCAN (500 eV) from distorted starts and from the neighbouring charges' structures, and then in HSE06 (450 eV) from the best of those, at Γ. Spin–orbit coupling and zero-point motion are left out. Charged cells have Kumagai and Oba's correction, and vertical levels that of Gake et al., both in our own code, with the film's dielectric constants from perturbation theory in r²SCAN, at Γ in one to three of its cells.", "known_error": "In our tests, mostly on vacancies, H and main-group guests in oxides and nitrides, a site's thermodynamic level in HSE06 moved by 0.05 eV in VASP at the same structures (root mean square), by 0.2 in a cell four times as large, and by 0.2 with 60% more starts, which moved a mean of six sites by 0.1. Most hardly moved, and a few by 1 eV or more. Those starts moved HSE06's vertical levels by 0.4 eV, and formation energies in both HSE06 and r²SCAN by 0.2, apart from two sites in Si₃N₄. Where we compared them, HSE06's gaps of such cells lay from about 1.5 eV under measured ones (SiO₂ and AlN) to about 1 over (Nb₂O₅), so whether a level near an edge is in a real film's gap isn't settled.", "check_against_measurements": "We found no measured level of an identified defect in an amorphous nitride. In HSE06, eleven vertical levels in amorphous oxides were 0.9 eV from measured absorption, photoemission and detrapping energies (root mean square), which misses our bar of 0.6, though an absorption also has the attraction that these leave out. The error in a change was 1.2 eV, against 2.1 for predicting none. HSE06's thermodynamic levels in two silicate glasses failed against redox potentials in melts: under 80% of pairs were in order, and changes were worse than predicting none. A melt compensates each charge and these cells don't, and the errors follow the defect's charge, by about 1 eV for each unit.", "definitions": "A level is the Fermi level at which two relaxed charges are equal in energy, whatever barrier lies between them. A vertical level keeps the atoms of its first charge, and has no attraction between electron and hole. Each method's edges are its own highest filled and lowest empty levels of the same cell with nothing added. They can be tail states, and they and the film's own traps can lie on the miscoordinated atoms that a fast quench leaves. U is the level at which a charge gains an electron less that at which it loses one. It is given only at sites where every carrier is on or beside the defect, and the spin on the Li changes in both steps with no bond between anions made or broken, so its mean needn't be the difference of the mean levels. A carrier counts as spread if under about half of it lies in a sphere of 15 atoms' volume. So small a cell can't hold a shallow, hydrogen-like state. A state with no unpaired electron is spin-restricted. Each method has its own state of each charge, which is the lowest that it found, except that one with a spread carrier has to be 0.7 eV lower to count, and one with a carrier trapped elsewhere 0.5 eV. Charges that weren't tried can be lower, as the film itself can trap further carriers. A bond is any contact within 0.45 Å of the covalent radii's sum that no third atom bridges at over 80°. Formation energies have the Fermi level at the method's own valence edge, and exchange atoms with bcc Li. They leave out what the glass itself gained, where undoing the defect shows a gain. If the Li held all the change, its formal valence would be the charge. An atom's spin or share is that in its Voronoi cell.", "charges_tried": ["+1", "0"], "site": "6 of 6", "place_angstrom": [10.55, 9.84, 4.38], "the_host_cells_atoms_by_number_of_bonds_in_r2scan": {"Hf": {"5": 5, "6": 11, "7": 4}, "N": {"3": 12, "4": 8}, "O": {"2": 18, "3": 31, "4": 1}, "Si": {"4": 18, "5": 2}}, "structure_before_relaxing_made_from_the_r2scan_host": {"lattice_angstrom": [[11.024, -0.077, -0.093], [-0.079, 11.324, 0.432], [-0.09, 0.417, 10.899]], "positions_angstrom": {"Hf1": [6.09, 1.53, 8.98], "Hf2": [8.43, 10.49, 3.09], "Hf3": [1.58, 3.59, 2.9], "Hf4": [5.06, 10.51, 1.46], "Hf5": [4.3, 9.34, 9.01], "Hf6": [10.62, 0.95, 1.78], "Hf7": [9.83, 2.17, 5.11], "Hf8": [8.04, 10.81, 10.85], "Hf9": [10.64, 4.67, 10.72], "Hf10": [9.04, 4.27, 2.69], "Hf11": [8.97, 3.08, 8.25], "Hf12": [4.2, 6.08, 1.06], "Hf13": [1.22, 7.35, 8.74], "Hf14": [5.39, 2.86, 1.69], "Hf15": [4.66, 0.62, 5.71], "Hf16": [7.58, 7.58, 1.77], "Hf17": [5.88, 6.02, 4.32], "Hf18": [6.83, 9.03, 6.54], "Hf19": [0.62, 0.16, 7.28], "Hf20": [3.32, 4.26, 9.53], "N21": [4.47, 4.18, 0.36], "N22": [9.35, 8.42, 0.52], "N23": [6.38, 4.64, 5.89], "N24": [2.34, 3.89, 4.8], "N25": [6.11, 8.58, 8.34], "N26": [2.77, 8.55, 7.94], "N27": [10.35, 4.59, 8.78], "N28": [3.22, 1.87, 6.71], "N29": [10.28, 10.21, 2.36], "N30": [0.1, 7.03, 10.56], "N31": [4.55, 11.36, 8.29], "N32": [3.53, 11.46, 4.35], "N33": [8.59, 0.63, 0.89], "N34": [2.95, 11.33, 1.57], "N35": [6.99, 7.4, 5.27], "N36": [7.08, 9.57, 1.71], "N37": [0.62, 6.29, 7.1], "N38": [1.99, 0.59, 9.16], "N39": [8.11, 6.02, 3.23], "N40": [8.09, 1.12, 8.86], "O41": [8.86, 3.36, 10.31], "O42": [8.59, 8.53, 3.56], "O43": [5.82, 3.94, 3.45], "O44": [9.76, 11.42, 6.86], "O45": [5.31, 10.02, 5.45], "O46": [4.89, 7.45, 10.23], "O47": [0.99, 9.53, 0.45], "O48": [0.25, 1.16, 10.98], "O49": [2.34, 5.95, 9.48], "O50": [0.98, 5.07, 1.56], "O51": [7.14, -0.26, 6.49], "O52": [7.63, 3.17, 1.69], "O53": [4.08, 6.22, 5.09], "O54": [8.42, 1.95, 6.56], "O55": [4.57, 9.25, 2.95], "O56": [1.57, 3.82, 7.44], "O57": [10.68, 3.61, 3.78], "O58": [8.69, 10.21, 8.87], "O59": [9.91, 6.76, 5.06], "O60": [10.83, 1.75, 8.39], "O61": [9.41, 0.84, 3.57], "O62": [9.27, 7.57, 8.9], "O63": [6.63, 5.94, 8.47], "O64": [1.45, 6.4, 4.51], "O65": [0.75, 8.58, 5.9], "O66": [3.11, 8.83, 5.13], "O67": [4.48, 4.62, 7.97], "O68": [5.93, 1.95, 5.16], "O69": [1.47, 3.31, 10.19], "O70": [11.08, 9.4, 8.26], "O71": [7.42, 7.37, 10.6], "O72": [0.76, 1.85, 5.85], "O73": [6.83, 3.38, 8.17], "O74": [10.47, 2.99, 1.45], "O75": [3.44, 2.48, 2.37], "O76": [6.36, 2.54, 10.73], "O77": [8.83, 8.86, 6.69], "O78": [1.34, 1.47, 2.88], "O79": [6.04, 11.15, 10.55], "O80": [9.16, 5.91, 11.56], "O81": [8.17, 3.26, 4.29], "O82": [3.55, 10.05, 10.79], "O83": [10.08, 3.82, 6.45], "O84": [5.72, 6.71, 2.21], "O85": [4.07, 2.23, 9.29], "O86": [0.35, 7.68, 2.18], "O87": [5.6, 0.86, 1.91], "O88": [3.16, 5.25, 2.84], "O89": [2.58, 7.16, 0.89], "O90": [2.0, 10.73, 6.64], "Si91": [8.4, 0.37, 7.3], "Si92": [9.38, 7.33, 10.55], "Si93": [3.4, 1.16, 8.24], "Si94": [4.08, 9.84, 4.34], "Si95": [0.16, 4.71, 7.44], "Si96": [0.42, 7.02, 5.6], "Si97": [2.19, 9.13, 6.43], "Si98": [6.04, 4.7, 7.55], "Si99": [2.03, 2.91, 6.14], "Si100": [2.28, 10.51, 0.27], "Si101": [2.82, 5.51, 4.44], "Si102": [0.88, 1.87, 9.71], "Si103": [1.08, 6.67, 1.13], "Si104": [9.5, 8.98, 8.13], "Si105": [6.31, 7.25, 9.37], "Si106": [10.78, 8.97, 1.37], "Si107": [2.92, 0.9, 2.57], "Si108": [7.98, 2.14, 0.44], "Si109": [8.48, 7.16, 4.46], "Si110": [6.6, 3.36, 4.82], "Li111": [10.55, 9.84, 4.38]}}, "gap_in_hse06_ev": 4.27, "gap_in_r2scan_ev": 3.34, "levels": [{"charges": "+1/0", "above_valence_edge_in_hse06_ev": 3.4, "below_conduction_edge_in_hse06_ev": 0.87, "above_valence_edge_in_r2scan_ev": 2.7, "notes_on_hse06": ["Here a carrier lies mainly on the film's atoms beyond the defect's first neighbours at charge 0, in a trap that the film has anyway or that the defect made."]}], "states_in_hse06": [{"charge": "+1", "unpaired_electrons": 0, "lowest_of_the_charges_tried_at_fermi_levels": "below 3.40 eV", "formation_energy_in_r2scan_ev": -3.81, "correction_included_in_hse06_ev": 0.23, "bonds_of_the_added_Li": "O at 1.96, O at 1.96, O at 1.97, O at 2.39 Å", "other_minima": [{"uncorrected_energy_over_this_in_hse06_ev": 0.15, "unpaired_electrons": 0}], "unpaired_electrons_tried_in_either_method": [0], "starts": {"HSE06": 2, "r²SCAN": 8}, "largest_force_ev_per_angstrom": 0.031, "relaxed_positions_of_atoms_that_moved_over_0.15_angstrom": {"O45": [5.19, 9.97, 5.56], "O66": [2.95, 8.88, 4.96], "Li111": [12.7, 8.12, 3.56]}}, {"charge": "0", "unpaired_electrons": 1, "carriers": "some trapped elsewhere in the film", "lowest_of_the_charges_tried_at_fermi_levels": "above 3.40 eV", "formation_energy_in_r2scan_ev": -1.11, "bonds_of_the_added_Li": "O at 1.93, O at 1.95, O at 1.99, O at 2.32 Å", "shortest_new_or_shortened_unbridged_contacts_between_the_films_cations": ["Hf2–Hf18 at 3.79 Å"], "atoms_with_most_spin": [{"atom": "Hf2", "spin": 0.5, "from_the_added_atom_angstrom": 4.8, "bonds": "O at 2.05, N at 2.12, N at 2.13, O at 2.22, N at 2.36, Hf at 3.79 Å"}, {"atom": "Hf18", "spin": 0.16, "from_the_added_atom_angstrom": 6.0, "bonds": "O at 2.00, N at 2.06, O at 2.07, N at 2.09, O at 2.13, Hf at 3.79 Å"}], "unpaired_electrons_tried_in_either_method": [1], "starts": {"HSE06": 3, "r²SCAN": 21}, "largest_force_ev_per_angstrom": 0.014, "relaxed_positions_of_atoms_that_moved_over_0.15_angstrom": {"Hf2": [8.39, 10.35, 3.14], "Hf18": [6.89, 9.13, 6.4], "N29": [10.4, 10.19, 2.47], "O42": [8.75, 8.34, 3.35], "O45": [5.08, 9.97, 5.64], "O66": [2.9, 8.89, 4.93], "O71": [7.45, 7.48, 10.5], "Li111": [12.6, 8.16, 3.59]}}]}